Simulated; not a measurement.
{"material": "amorphous SiO₂/largely crystalline HfO₂ with an oxide layer of 50% Gd and 50% Zr", "family": "dipole layers between amorphous silica and largely crystalline hafnia", "design": {"dopant": "Gd", "codopant": "Zr", "share": 50}, "added_cations_1e14_per_cm2": {"Gd": 3.63, "Zr": 3.63}, "method": "Learned potentials made this structure. NEP89 quenched the two films, and PET-MAD relaxed them, and then, with every mass set to 25 u, melted the middle of the stack at 5000 K, held it at 3200 K for 4.5 ps, cooled it to 1400 K in 9 ps and then to 100 K, and relaxed it. r²SCAN in VASP at 420 eV (PAW, Γ point, dipole correction) then relaxed it for up to 12 steps, towards 0.12 eV/Å. Atoms tagged 0 stayed where the potentials put them, and those tagged 2 moved as one body. A threshold shift is the vacuum step of a blank, which is the same stack with a layer of HfO₂, less this stack's. The learned potential is poor for open 4f shells, so it melted Y in place of Gd, and only the DFT relaxation tells the two apart. There Gd is trivalent, with its 4f electrons held in the core, so their levels are left out of the gap. Our DFT code has no PAW file of Eu, Gd or Yb with 4f in the core, so VASP calculated these cells. The undoped ones are our DFT code's.", "check_against_measurements": "This method missed its check: for six elements, differences between mean shifts were 0.32 V off, where 0.25 was allowed and predicting no change gives 0.44. That supports a large change's direction, and not its size. The other quantities are unchecked. Measured with Gd alone, in other stacks: about −0.35 V from a cap of unknown dose, though +0.11 V without the gate's silicon overlayer (Caraveo-Frescas et al., Applied Physics Letters, 2012). No measured shift was compared for Zr.", "limits": "There is no silicon channel, gate metal or fixed charge, and the layer was put at the interface by hand. The potentials have no explicit long-range electrostatics. PET-MAD's energies favour large dipoles more than r²SCAN's do, so it probably exaggerates differences between layers. The slab's free faces can set its gap. The melt's height is fixed by an assumed volume for each oxide, which the added thickness mostly repeats.", "note": "This is one small glass. Its step scatters from glass to glass by 0.6 to 1.2 V, depending on the layer, so only the mean of many is a prediction. A state's shares are of its weight inside VASP's PAW spheres, and another division would give other shares.", "zero_of_the_shifts": "The blank only adds HfO₂ to HfO₂, which should shift nothing, yet its vacuum step lies 0.26 ± 0.05 V from that of the stack with no layer, for an unknown cause. So the zero of these shifts is unsure by about that much, and those from the blank were mostly more negative than the measured ones. This layer's mean shift is negative from the blank and positive from the stack with no layer, so the calculation doesn't show which way it moves a threshold.", "threshold_shift_of_all_cells_V": {"mean": -0.202, "standard_error": 0.063, "cells": 128, "mean_from_the_stack_with_no_layer": 0.063}, "r2SCAN": {"vacuum_step_hafnia_less_silica_eV": -0.894, "slab_gap_eV": 4.23, "highest_filled_state_shares": {"O": 0.93, "Si": 0.0, "Hf": 0.06, "Gd": 0.01, "Zr": 0.0}, "lowest_empty_state_shares": {"O": 0.14, "Si": 0.0, "Hf": 0.81, "Gd": 0.0, "Zr": 0.04}, "threshold_shift_V": -0.631, "largest_force_left_eV_per_angstrom": 0.1, "dopants": {"Gd": {"effective_coordination_number": 5.57, "oxygen_bond_angstrom": 2.28, "share_of_its_oxygens_on_Si": 0.37, "share_of_its_oxygens_on_Hf": 0.58}, "Zr": {"effective_coordination_number": 5.6, "oxygen_bond_angstrom": 2.112, "share_of_its_oxygens_on_Si": 0.21, "share_of_its_oxygens_on_Hf": 0.79}}, "Si_O_Si_bridges": 43, "oxygens_on_one_Si": 10, "O_O_bonds": 0}, "structure_from_the_learned_potentials": {"cell_angstrom": [10.5, 10.5, 29.0], "elements": "O Si Si O O O Si O O O O Si O Si Si O Si Si O O O Si Si O O O O O O O O O Si O O O Si Si O O O Si O O O O Si O Si O Si O O O O Si O O Si Si O O Si Si O O Si O Si O O O Hf O O Hf O O Hf O O O Hf Hf Hf O O Hf O O Hf O O Hf O O O Hf O O O O O O Hf Hf O O O O O O O O O O O Hf Hf O O O O O O Hf Hf O O Hf O O Hf Hf Hf O O O O Hf O Hf Hf Hf Gd Zr O O O O O O O O Gd Zr O Zr O O O O Gd O Gd Zr", "tags": "1101111001111010111110111011011110010100000000110000011001111100100100001221221122211221221112221111111221112112122212211121221222112222211112211111111111111111111111", "positions_angstrom": [[1.416, 2.468, 9.653], [1.44, 8.027, 9.37], [0.545, 3.571, 8.809], [9.372, 3.183, 13.926], [10.368, 4.505, 10.005], [8.416, 2.504, 11.552], [4.97, 2.103, 11.723], [4.433, 6.752, 5.222], [5.133, 9.379, 5.718], [5.239, 9.118, 10.196], [4.855, 5.492, 9.474], [9.55, 5.66, 10.84], [8.996, 0.695, 13.365], [8.955, 9.348, 6.858], [5.438, 8.938, 16.07], [5.259, 4.156, 5.278], [8.491, 9.894, 12.472], [5.443, 8.946, 11.8], [1.764, 8.803, 13.254], [2.3, 8.536, 10.641], [6.921, 4.982, 14.486], [8.358, 6.497, 8.112], [2.444, 9.481, 11.928], [5.543, 1.16, 10.458], [3.368, 2.475, 11.478], [4.256, 7.725, 7.659], [8.794, 6.52, 9.666], [10.402, 6.488, 11.898], [6.817, 6.023, 8.036], [5.204, 1.542, 13.225], [9.264, 10.262, 11.077], [6.85, 9.684, 12.279], [5.951, 10.397, 9.435], [9.848, 2.943, 7.835], [9.446, 10.3, 8.073], [2.085, 1.042, 17.97], [4.066, 5.213, 5.656], [1.82, 1.984, 11.174], [5.896, 3.523, 7.688], [5.955, 1.586, 5.763], [10.474, 4.151, 5.545], [6.244, 3.152, 6.142], [1.408, 8.662, 7.896], [2.59, 8.597, 5.655], [10.284, 9.016, 5.933], [8.441, 7.936, 7.432], [7.417, 3.743, 11.259], [7.493, 9.837, 9.428], [6.064, 0.06, 6.376], [7.864, 3.404, 5.956], [1.165, 8.214, 6.362], [2.559, 4.74, 5.208], [1.379, 4.453, 7.712], [7.237, 4.034, 9.689], [0.544, 2.326, 12.144], [1.242, 4.994, 6.16], [0.971, 6.608, 6.191], [2.372, 6.64, 9.119], [9.518, 2.172, 12.725], [9.166, 9.666, 9.563], [5.455, 7.458, 12.456], [8.221, 5.103, 11.764], [9.262, 3.897, 6.62], [3.867, 6.323, 8.449], [1.908, 0.386, 11.403], [5.434, 0.229, 7.876], [4.122, 8.143, 6.061], [10.358, 8.486, 9.748], [6.134, 4.733, 8.75], [9.126, 5.378, 7.262], [7.634, 10.082, 6.219], [3.843, 5.244, 7.255], [1.817, 5.401, 15.986], [5.54, 7.73, 21.975], [5.538, 10.453, 21.781], [8.735, 4.372, 15.344], [9.039, 7.729, 21.973], [7.291, 5.243, 23.736], [1.816, 5.1, 19.696], [7.644, 4.476, 17.07], [9.042, 10.452, 21.782], [0.288, 2.802, 23.786], [9.039, 3.95, 23.363], [9.023, 5.497, 19.529], [5.596, 1.513, 15.183], [3.788, 5.244, 23.736], [9.037, 2.479, 21.973], [5.362, 10.419, 19.528], [3.788, 8.052, 23.788], [7.289, 2.802, 23.792], [0.716, 2.802, 17.717], [0.391, 1.221, 20.112], [8.77, 9.745, 17.818], [9.04, 9.199, 23.365], [0.29, 8.051, 23.788], [0.29, 10.494, 23.739], [9.22, 6.761, 18.012], [3.805, 2.419, 17.743], [2.177, 6.128, 17.98], [3.808, 1.129, 15.96], [7.232, 0.757, 20.062], [5.217, 9.022, 17.716], [5.346, 6.428, 18.132], [0.288, 5.244, 23.736], [2.04, 3.949, 23.363], [9.189, 0.25, 19.58], [7.511, 3.998, 19.598], [3.722, 6.02, 15.673], [7.289, 10.492, 23.739], [10.308, 9.441, 15.784], [5.897, 3.469, 11.749], [9.041, 5.203, 21.779], [3.831, 1.098, 20.008], [2.04, 10.452, 21.782], [5.54, 5.204, 21.78], [5.54, 2.478, 21.976], [0.008, 4.129, 19.106], [5.54, 3.95, 23.363], [7.289, 6.614, 22.263], [3.724, 9.036, 19.828], [1.807, 6.028, 13.95], [0.289, 6.396, 20.214], [2.04, 2.478, 21.974], [0.014, 4.293, 16.384], [3.789, 2.802, 23.789], [3.789, 1.363, 22.264], [5.758, 5.266, 19.722], [7.29, 8.051, 23.79], [2.038, 5.203, 21.78], [2.039, 9.199, 23.364], [3.736, 6.206, 20.108], [5.165, 3.66, 18.719], [0.288, 6.614, 22.262], [5.54, 9.2, 23.365], [0.288, 1.363, 22.263], [2.039, 7.73, 21.972], [3.789, 10.493, 23.74], [6.066, 7.563, 15.378], [2.412, 3.336, 19.052], [1.973, 10.286, 19.588], [9.025, 1.804, 18.125], [7.288, 1.364, 22.265], [3.789, 6.614, 22.262], [7.061, 2.772, 17.998], [3.645, 7.373, 13.987], [3.68, 7.577, 18.426], [0.272, 1.456, 16.165], [9.229, 6.169, 14.556], [8.953, 8.527, 13.191], [2.056, 8.919, 17.807], [0.792, 7.169, 15.942], [6.371, 10.16, 15.547], [4.021, 9.528, 12.422], [7.302, 6.514, 20.182], [5.69, 5.344, 16.25], [0.228, 7.305, 13.844], [7.589, 2.025, 15.903], [9.039, 0.543, 16.241], [5.625, 1.213, 18.006], [0.167, 9.276, 19.446], [3.885, 8.944, 15.475], [2.4, 3.483, 16.603], [2.045, 10.336, 16.054], [5.273, 3.175, 16.307], [7.348, 6.858, 13.594], [10.378, 8.244, 17.546]]}, "structure_after_r2SCAN": {"cell_angstrom": [10.5, 10.5, 29.0], "elements": "O Si Si O O O Si O O O O Si O Si Si O Si Si O O O Si Si O O O O O O O O O Si O O O Si Si O O O Si O O O O Si O Si O Si O O O O Si O O Si Si O O Si Si O O Si O Si O O O Hf O O Hf O O Hf O O O Hf Hf Hf O O Hf O O Hf O O Hf O O O Hf O O O O O O Hf Hf O O O O O O O O O O O Hf Hf O O O O O O Hf Hf O O Hf O O Hf Hf Hf O O O O Hf O Hf Hf Hf Gd Zr O O O O O O O O Gd Zr O Zr O O O O Gd O Gd Zr", "tags": "1101111001111010111110111011011110010100000000110000011001111100100100001221221122211221221112221111111221112112122212211121221222112222211112211111111111111111111111", "positions_angstrom": [[1.439, 2.455, 9.59], [1.431, 8.015, 9.376], [0.545, 3.571, 8.809], [9.47, 3.145, 13.81], [10.411, 4.506, 10.008], [8.459, 2.451, 11.466], [5.0, 2.115, 11.607], [4.433, 6.752, 5.222], [5.133, 9.379, 5.718], [5.185, 9.154, 10.113], [4.854, 5.489, 9.473], [9.588, 5.672, 10.817], [8.991, 0.663, 13.314], [8.955, 9.348, 6.858], [5.567, 8.668, 15.84], [5.259, 4.156, 5.278], [8.47, 9.888, 12.376], [5.468, 8.911, 11.692], [1.783, 8.982, 13.283], [2.25, 8.459, 10.701], [7.079, 4.798, 14.206], [8.358, 6.497, 8.112], [2.487, 9.494, 11.905], [5.592, 1.207, 10.342], [3.408, 2.536, 11.384], [4.256, 7.725, 7.659], [8.796, 6.513, 9.654], [10.362, 6.57, 11.85], [6.817, 6.023, 8.036], [5.225, 1.414, 13.025], [9.281, 10.312, 11.019], [6.848, 9.7, 12.141], [5.972, 10.399, 9.398], [9.848, 2.943, 7.835], [9.446, 10.3, 8.073], [2.12, 0.897, 17.591], [4.066, 5.213, 5.656], [1.891, 1.969, 11.084], [5.896, 3.523, 7.688], [5.955, 1.586, 5.763], [10.474, 4.151, 5.545], [6.244, 3.152, 6.142], [1.408, 8.662, 7.896], [2.59, 8.597, 5.655], [10.284, 9.016, 5.933], [8.441, 7.936, 7.432], [7.462, 3.701, 11.208], [7.492, 9.765, 9.403], [6.064, 0.06, 6.376], [7.864, 3.404, 5.956], [1.165, 8.214, 6.362], [2.559, 4.74, 5.208], [1.379, 4.453, 7.712], [7.264, 4.022, 9.647], [0.6, 2.193, 12.066], [1.242, 4.994, 6.16], [0.971, 6.608, 6.191], [2.372, 6.638, 9.11], [9.569, 2.118, 12.631], [9.167, 9.65, 9.541], [5.523, 7.381, 12.193], [8.279, 5.047, 11.704], [9.262, 3.897, 6.62], [3.867, 6.323, 8.449], [2.095, 0.379, 11.236], [5.434, 0.229, 7.876], [4.122, 8.143, 6.061], [10.346, 8.472, 9.721], [6.134, 4.733, 8.75], [9.126, 5.378, 7.262], [7.634, 10.082, 6.219], [3.843, 5.244, 7.255], [1.883, 5.216, 15.633], [5.59, 7.686, 21.508], [5.589, 10.409, 21.315], [8.841, 4.391, 15.173], [9.09, 7.686, 21.507], [7.342, 5.2, 23.269], [1.86, 5.0, 19.256], [7.728, 4.23, 16.832], [9.092, 10.409, 21.315], [0.339, 2.759, 23.319], [9.09, 3.907, 22.896], [9.056, 5.322, 19.124], [5.629, 1.272, 14.956], [3.839, 5.2, 23.27], [9.088, 2.435, 21.507], [5.404, 10.325, 19.124], [3.839, 8.008, 23.322], [7.34, 2.758, 23.325], [0.77, 2.613, 17.394], [0.453, 1.162, 19.663], [8.823, 9.639, 17.455], [9.091, 9.156, 22.898], [0.34, 8.008, 23.321], [0.341, 10.45, 23.272], [9.214, 6.575, 17.584], [3.824, 2.27, 17.347], [2.374, 5.924, 17.55], [3.843, 0.818, 15.654], [7.284, 0.835, 19.565], [5.452, 8.862, 17.489], [5.361, 6.285, 17.71], [0.339, 5.2, 23.27], [2.091, 3.906, 22.896], [9.258, 0.18, 19.172], [7.537, 3.857, 19.312], [3.787, 5.588, 15.104], [7.34, 10.449, 23.272], [10.258, 9.145, 15.378], [5.936, 3.467, 11.698], [9.092, 5.16, 21.312], [3.882, 1.026, 19.568], [2.091, 10.409, 21.315], [5.591, 5.16, 21.313], [5.591, 2.435, 21.509], [0.066, 3.999, 18.754], [5.591, 3.906, 22.896], [7.34, 6.571, 21.796], [3.788, 8.982, 19.435], [1.731, 6.06, 13.699], [0.335, 6.329, 19.723], [2.091, 2.434, 21.507], [0.125, 4.171, 16.12], [3.84, 2.759, 23.322], [3.84, 1.32, 21.798], [5.803, 5.148, 19.285], [7.341, 8.008, 23.323], [2.089, 5.16, 21.313], [2.09, 9.156, 22.897], [3.79, 6.15, 19.691], [5.244, 3.525, 18.278], [0.339, 6.57, 21.795], [5.591, 9.156, 22.898], [0.339, 1.32, 21.796], [2.09, 7.686, 21.505], [3.84, 10.45, 23.273], [6.164, 7.313, 15.123], [2.453, 3.23, 18.646], [2.022, 10.17, 19.187], [9.16, 1.701, 17.739], [7.339, 1.32, 21.798], [3.84, 6.571, 21.795], [7.15, 2.517, 17.794], [3.667, 7.163, 13.683], [3.75, 7.505, 18.023], [0.334, 1.236, 15.791], [9.257, 6.211, 14.504], [8.926, 8.515, 13.043], [2.049, 8.772, 17.537], [0.954, 7.068, 15.784], [6.396, 9.89, 15.185], [4.065, 9.43, 12.395], [7.346, 6.398, 19.727], [5.722, 5.059, 15.908], [0.2, 7.447, 13.86], [7.55, 1.767, 15.704], [9.078, 0.398, 15.834], [5.649, 1.062, 17.574], [0.184, 9.202, 19.123], [3.943, 8.508, 15.468], [2.426, 3.264, 16.205], [2.071, 10.089, 15.651], [5.167, 2.962, 15.858], [7.423, 6.728, 13.32], [10.371, 8.09, 17.29]]}, "run_times": ["melt and quench of 2 cells with the learned potential PET-MAD, 64 runs (166 atoms): 2,068 to 4,930 s each on 4 vCPUs (AMD EPYC, Intel Xeon).", "r²SCAN relaxation in VASP, 128 runs (166 atoms): 1,004 to 11,550 s each on 16 vCPUs (AMD EPYC, Intel Xeon).", "HSE06 single point in VASP, 4 runs (166 atoms): 1,607 to 2,056 s each on 16 vCPUs (AMD EPYC, Intel Xeon)."]}